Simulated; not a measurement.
{"subject": "Diffusion of one Au adatom on monolayer 1T-PtS₂", "series": ["Adatoms on monolayer 1T-PtS₂, in which the adatom changes", "Au adatoms on free-standing monolayers, in which the monolayer changes"], "substrate": "The cell has Pt₁₆S₃₂ and one adatom, in 14.09 × 14.09 Å at 60°, and is 18.0 Å high. The sheet is free-standing, with no atom held, and its unstrained r²SCAN+rVV10 lattice constant is 3.523 Å. The clean slab was relaxed in each semilocal method, also from one random shake, which found nothing lower by over 0.02 eV.", "method": {"r²SCAN+rVV10": "Plane-wave PAW in the DFT code, with a cutoff of 570 eV (the middle of a smooth one), 2 × 2 k-points centred on Γ, Gaussian smearing of 0.01 eV extrapolated to zero, and a dipole correction. Spin is collinear, with a free moment. Each site and saddle is converged to 0.03 eV/Å on DFT's own forces, and each saddle's DFT curvature along its path is negative or nearly zero, unless a doubt says otherwise. Forces had an SCF tolerance of 1e-6 eV an atom, which is looser than the default. Each energy had the default, and the program's search for lower electronic states.", "rev-vdW-DF2": "Converged in the same way at its own lattice constant (+0.8%), with a cutoff of 420 eV. Its points began at r²SCAN+rVV10's, and it had no search of its own for other sites or paths.", "PBEsol": "Converged in the same way at its own lattice constant (+0.3%), with a cutoff of 420 eV. r²SCAN+rVV10's points didn't give its barriers, so it had a search of its own, from those paths.", "HSE06+D3(BJ)": "Single points on r²SCAN+rVV10's structures, at 420 eV, with the search for lower electronic states. D3 has its published weights, under which its coefficients can jump along a path, so the barriers are HSE06's without it. Only each route's highest saddle was repeated.", "search": "The learned potential PET-MAD-S v1.6.0, corrected to this case's 19 r²SCAN+rVV10 points, proposed the structures. From 8 unlike places it found 1 site and traced 1 path between sites. Exchange with the surface's atoms isn't covered. Every energy here is DFT's, but which sites a saddle joins, and the stability of each point in other directions, rest on that corrected potential.", "left_out": "The energies have no zero-point or thermal part, and no spin–orbit coupling. The cell is neutral, and the surface has no defects but those named."}, "known_errors": ["Against 87 measured barriers on flat faces, mostly of metals, r²SCAN+rVV10's median error is 26% (0.08 eV), more often too high than too low, which misses our mark of 20%. Between cases that share an adatom or a substrate and differ by over 0.1 eV, it has the right order in 169 of 186 pairs, with a mean error of 47% of the mean difference. The measurements have errors too, and those of different laboratories sometimes differ severalfold. Only 9 of them aren't on metals (Ge(001), Si(001), TiO2(110), graphene), and there the median error is 31% (0.09 eV), or 26% in PBEsol.", "Against 26 measured adsorption energies of metal atoms, nearly all on metals, r²SCAN+rVV10's median error is 26% (0.53 eV; always guessing the measured median gives 15%), and it binds too strongly in 21. That misses our mark of 10%.", "A harder search from other starts, begun on another potential, was made for 10 random cases of this sort. It changed 1 of 8 barriers by over 0.03 eV (+0.03 eV), and 1 more had a value in only one of the searches. Rearranged structures are only met by chance, and it met one over 0.1 eV below the usual search's lowest in none of those cases. In one its lowest site was 0.4 eV (15%) higher.", "In 5 random cases on sheets, a wider cell changed barriers by a mean of 0.01 eV (2% of their mean size) and at most 0.02 eV, and adsorption energies by a mean of 0.03 eV (1% of their mean size) and at most 0.08 eV. In 1 case the larger cell gave no barrier."], "meanings": "An adsorption energy is from the clean slab and the free atom, and is negative where the atom binds. A barrier for hopping is the highest saddle on the lowest route that was found from the adatom's lowest site to a copy of it, less that site's energy. A structure counts as rearranged, and not as a site, if an atom of the slab has left its place, or if the adatom lies over 2 Å below where it would touch the slab from above (by covalent radii).", "doubts": ["Some of these results are doubtful; see the notes after them."], "energies_eV": {"barrier for hopping, in the easiest direction": {"r²SCAN+rVV10": 0.175, "rev-vdW-DF2": 0.177, "PBEsol": 0.25, "HSE06": 0.055}, "adsorption energy": {"r²SCAN+rVV10": -1.398, "rev-vdW-DF2": -1.296, "PBEsol": -1.526, "HSE06+D3(BJ)": -1.194}}, "agreement_between_methods": ["The barrier for hopping spans 0.195 eV among these 4 methods, or 119% of their mean size.", "The adsorption energy spans 0.332 eV among these 4 methods, or 25% of their mean size.", "They agree on the sign of each energy that more than one of them gives."], "rates_per_second": {"about": "At 25, 100, 250 and 400 °C, for crossing one copy of that saddle from the site that its barrier counts from, by transition-state theory with no tunnelling or recrossing. Every method takes r²SCAN+rVV10's prefactors, which treat the adatom alone, on a held slab, as a quantum harmonic oscillator. The prefactors haven't been checked against measurements, and an error of 0.1 eV in a barrier changes a rate 49-fold at 25 °C and 5.6-fold at 400 °C.", "hopping, in the easiest direction": {"prefactor": "7.8e11, 7.8e11, 7.8e11, 7.8e11 (from vibrations of 0.7, 0.8 and 2.2 THz at the site, and 0.4 and 3.3 THz across the saddle)", "note": "The barrier is under 3 kT from 25 °C in HSE06. The motion is then no longer by separate hops, and the rate is only a scale.", "r²SCAN+rVV10": "8.6e8, 3.4e9, 1.6e10, 3.8e10", "rev-vdW-DF2": "7.9e8, 3.2e9, 1.5e10, 3.7e10", "PBEsol": "4.6e7, 3.3e8, 3.1e9, 1.1e10", "HSE06": "9.2e10, 1.4e11, 2.3e11, 3.0e11", "fastest_over_slowest": "2.0e3, 4.3e2, 76, 29"}}, "routes_in_r²SCAN+rVV10": {"barrier for hopping, in the easiest direction": "Routes of this height span the whole plane. On the corrected potential one of them has 1 move, of 3.5 Å, and advances by (-3.5, 0.0) Å."}, "sites_and_saddles_in_r²SCAN+rVV10": {"lowest site": {"place": "the site above a chalcogen of the lower plane", "nearest_neighbours_A": "1 S at 2.56, 1 S at 2.60, 1 S at 2.62", "height_over_the_clean_slab's_outermost_atom_A": 1.68, "most_displaced_atom_of_the_slab": "S, by 0.06 Å", "adatom's_Bader_charge_e": 0.15, "adatom's_Hirshfeld_moment_muB": 0.15, "cell's_moment_muB": 0.5, "highest_filled_and_lowest_empty_level_at_the_sampled_k_points_from_the_vacuum_eV": {"HSE06+D3(BJ)": [-5.17, -4.91]}, "atoms_around_the_adatom_A": "Au 0.00 0.00 0.00; S 1.70 -0.99 -1.63; S -0.04 2.03 -1.63; S -1.78 -1.00 -1.63; Pt 1.73 1.03 -2.90; Pt -0.04 -2.03 -2.90; Pt -1.80 1.03 -2.90; S -0.04 0.01 -4.15"}, "saddle of the hop": {"energy_over_the_lowest_site_eV": 0.175, "place": "0.3 Å from a bond's middle", "nearest_neighbours_A": "1 S at 2.28", "height_over_the_clean_slab's_outermost_atom_A": 2.16, "most_displaced_atom_of_the_slab": "Pt, by 0.03 Å", "adatom's_Bader_charge_e": -0.01, "adatom's_Hirshfeld_moment_muB": 0.51, "cell's_moment_muB": 1.0, "highest_filled_and_lowest_empty_level_at_the_sampled_k_points_from_the_vacuum_eV": {"r²SCAN+rVV10": [-5.25, -4.93], "HSE06+D3(BJ)": [-5.15, -4.6]}, "adatom's_rough_share_of_the_motion_along_the_path": 0.97, "atoms_around_the_adatom_A": "Au 0.00 0.00 0.00; S 0.00 -0.70 -2.17; S -1.76 2.35 -2.16; S 1.76 2.35 -2.16; Pt 0.00 1.33 -3.41; S 3.54 -0.71 -2.15; S -3.54 -0.71 -2.15; Pt -1.79 -1.73 -3.40; Pt 1.79 -1.73 -3.40"}}, "in_the_other_searches": {"PBEsol": {"lowest site": {"place": "the site above a chalcogen of the lower plane", "nearest_neighbours_A": "1 S at 2.54, 2 S at 2.58", "size_of_the_adatom's_moment_muB": 0.13}, "saddle of the easiest hop": {"place": "the site above Pt", "nearest_neighbours_A": "1 S at 2.50, 2 S at 2.66, 1 Pt at 2.98", "size_of_the_adatom's_moment_muB": 0.19}}}, "clean_surface": {"band_edges_on_a_Γ_centred_3x3_mesh_from_the_vacuum_eV": {"r²SCAN+rVV10": [-6.68, -4.6], "HSE06+D3(BJ)": [-7.04, -4.33]}, "the_same_at_the_k_points_of_the_adatom's_runs,_which_can_miss_the_edges": {"r²SCAN+rVV10": [-6.68, -4.6], "HSE06+D3(BJ)": [-7.08, -4.33]}}, "free_atom": {"moment_muB": {"r²SCAN+rVV10": 1.0, "rev-vdW-DF2": 1.0, "PBEsol": 1.0, "HSE06+D3(BJ)": 1.0}}, "notes_on_the_results": {"doubts": ["In r²SCAN+rVV10 the lowest site has partly filled or nearly touching levels, so the energy and moment there may depend on the cell and the k-mesh, and no polaron was sought."]}, "run_times": ["r²SCAN+rVV10 scan of a sheet's lattice constant in the DFT code (3 atoms): 19 s on 8 vCPUs (AMD EPYC).", "r²SCAN+rVV10 relaxation of a clean slab (48 atoms): 124 s on 16 vCPUs (AMD EPYC).", "search for sites and paths on the learned potential PET-MAD-S v1.6.0 (49 atoms): 49 s on 8 vCPUs (AMD EPYC).", "r²SCAN+rVV10 single points that steer the search in the DFT code, 5 runs (49 atoms): 10 to 12 s each on one H100.", "search for sites and paths on the learned potential PET-MAD-S v1.6.0, corrected to the DFT points so far, 6 runs (49 atoms): 67 to 180 s each on 8 vCPUs (AMD EPYC).", "r²SCAN+rVV10 points that settle a minimum, and its search for lower states, in the DFT code (49 atoms): 35 s on one H100.", "r²SCAN+rVV10 points that settle a saddle, and its search for lower states, in the DFT code (49 atoms): 79 s on one H100.", "r²SCAN+rVV10 single point of a clean slab, with the search for lower states, in the DFT code (48 atoms): 245 s on 16 vCPUs (AMD EPYC 9755).", "r²SCAN+rVV10 states of a free atom in the DFT code (1 atoms): 41 s on 8 vCPUs (AMD EPYC).", "r²SCAN+rVV10 single point of a clean slab, for its band edges, in the DFT code (48 atoms): 8 s on one H100.", "r²SCAN+rVV10 single points for the adatom's vibrations in the DFT code, 2 runs (49 atoms): 24 to 28 s each on one H100.", "rev-vdW-DF2 scan of a sheet's lattice constant in the DFT code (3 atoms): 51 s on 8 vCPUs (Intel Xeon).", "rev-vdW-DF2 relaxation of a clean slab, 2 runs (48 atoms): 15 to 245 s each on 16 vCPUs (Intel Xeon).", "rev-vdW-DF2 single point of a clean slab, with the search for lower states, in the DFT code (48 atoms): 75 s on 16 vCPUs (AMD EPYC 9755).", "rev-vdW-DF2 states of a free atom in the DFT code (1 atoms): 17 s on 8 vCPUs (AMD EPYC).", "rev-vdW-DF2 points that settle a minimum, and its search for lower states, in the DFT code (49 atoms): 21 s on one H100.", "rev-vdW-DF2 points that settle a saddle, and its search for lower states, in the DFT code (49 atoms): 34 s on one H100.", "PBEsol scan of a sheet's lattice constant in the DFT code (3 atoms): 34 s on 8 vCPUs (Intel Xeon).", "PBEsol relaxation of a clean slab, 2 runs (48 atoms): 13 to 53 s each on 16 vCPUs (AMD EPYC, Intel Xeon).", "PBEsol single point of a clean slab, with the search for lower states, in the DFT code (48 atoms): 61 s on 16 vCPUs (AMD EPYC 9755).", "PBEsol states of a free atom in the DFT code (1 atoms): 10 s on 8 vCPUs (AMD EPYC).", "PBEsol points that settle a minimum, and its search for lower states, in the DFT code (49 atoms): 20 s on one H100.", "PBEsol points that settle a saddle, and its search for lower states, in the DFT code, 2 runs (49 atoms): 22 to 27 s each on one H100.", "PBEsol single points that steer the search in the DFT code, 2 runs (49 atoms): 10 to 14 s each on one H100.", "HSE06+D3(BJ) single point of a clean slab, with the search for lower states, in the DFT code (48 atoms): 33 s on one H100.", "HSE06+D3(BJ) states of a free atom in the DFT code (1 atoms): 19 s on 8 vCPUs (AMD EPYC).", "HSE06+D3(BJ) single point of a clean slab, for its band edges, in the DFT code (48 atoms): 9 s on one H100.", "HSE06+D3(BJ) single points, with the search for lower states, in the DFT code (49 atoms): 62 s on one H100."]}